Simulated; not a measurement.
{"formula": "NiCr2Ti3(PO4)6", "space_group": "P1", "property": "band gap and magnetic moments under pressure", "method": {"name": "r²SCAN+U (U = 2.4 eV on Ni, 1 eV on Cr and 1.4 eV on Ti), from cells of slightly less and more volume with the shape and atoms relaxed, at 0 K", "program": "dft", "known_error": "In our tests of r²SCAN on nine mostly stiff crystals without moments, the gap's dE/d ln V was on average 1.0 eV from the measured one and its dE/dP 7 meV per GPa, though a soft crystal's error per GPa can be many times that, and those tests say nothing of a magnet's slopes."}, "notes": ["The remaining notes are on the crystal's structure and ground state.", "In our tests on oxides, the gap in r²SCAN with a U missed measured ones by 0.5 eV on average, and was about as often too wide as too narrow.", "r²SCAN+U can choose the wrong magnetic order, or give one to a crystal that really has none.", "With a U, an order of the d orbitals can distort a crystal far more than it really does."], "caution": "The crystal's structure or ground state is in some doubt; see the notes after the results.", "values": {"gap_slope_with_pressure_meV_per_GPa": -49.2, "gap_slope_with_log_volume_eV": 6.19, "least_direct_gap_slope_with_log_volume_eV": 6.16, "log_moment_slope_with_log_volume": 0.04, "hydrostatic_bulk_modulus_GPa": 126}, "structure": {"cell": {"a": 8.435, "b": 8.438, "c": 8.571, "alpha": 118.34, "beta": 91.58, "gamma": 119.26}, "sites": [["Ni", "1a", 0, 0, 0], ["Cr", "1a", 0.1424, 0.7234, 0.8641], ["Cr", "1a", 0.6401, 0.7192, 0.358], ["Ti", "1a", 0.2821, 0.4268, 0.7126], ["Ti", "1a", 0.4952, 0.0076, 0.5041], ["Ti", "1a", 0.7852, 0.4214, 0.2092], ["P", "1a", 0.0945, 0.9212, 0.6046], ["P", "1a", 0.1869, 0.5045, 0.106], ["P", "1a", 0.3948, 0.2308, 0.3215], ["P", "1a", 0.5922, 0.9218, 0.8207], ["P", "1a", 0.6907, 0.5049, 0.8946], ["P", "1a", 0.8894, 0.1967, 0.3911], ["O", "1a", 0.0228, 0.5207, 0.1715], ["O", "1a", 0.0551, 0.3798, 0.5827], ["O", "1a", 0.0982, 0.8878, 0.7633], ["O", "1a", 0.1377, 0.1469, 0.671], ["O", "1a", 0.162, 0.2964, 0.0509], ["O", "1a", 0.1895, 0.538, 0.9418], ["O", "1a", 0.2343, 0.0458, 0.1361], ["O", "1a", 0.249, 0.9049, 0.522], ["O", "1a", 0.3386, 0.3504, 0.4852], ["O", "1a", 0.3842, 0.6982, 0.2697], ["O", "1a", 0.3937, 0.7466, 0.811], ["O", "1a", 0.4779, 0.1323, 0.3789], ["O", "1a", 0.5246, 0.5244, 0.8538], ["O", "1a", 0.5526, 0.8917, 0.6287], ["O", "1a", 0.5565, 0.4111, 0.3019], ["O", "1a", 0.634, 0.2762, 0.7395], ["O", "1a", 0.6369, 0.1441, 0.9835], ["O", "1a", 0.7081, 0.5321, 0.0859], ["O", "1a", 0.7288, 0.0342, 0.4295], ["O", "1a", 0.7492, 0.8934, 0.8451], ["O", "1a", 0.8251, 0.32, 0.3494], ["O", "1a", 0.8831, 0.6713, 0.9005], ["O", "1a", 0.897, 0.7467, 0.4428], ["O", "1a", 0.9368, 0.0675, 0.236]], "relaxed_in": "r²SCAN+U (U = 2.4 eV on Ni, 1 eV on Cr and 1.4 eV on Ti)", "starting_structure": "a calculated one from the Materials Project"}, "ground_state": {"method": "r²SCAN+U", "program": "dft", "energy_above_hull_meV_per_atom": 51, "band_gap_eV": 0.67, "magnetic_order": "ferromagnetic", "kind_of_order_is_decided_in_this_method": false}, "notes_on_the_results": {"notes": ["With 2% less and more volume (steps of 0.02 in ln V), and the shape and atoms relaxed, in the same magnetic order, the pressure changes by +2.57 and −2.47 GPa, which is a bulk modulus of 126 GPa. Each 1% of volume changes a by 0.32%, b by 0.32% and c by 0.32%, and the angles too.", "The r²SCAN+U gap changes by −121 meV when squeezed and by +126 meV when stretched, so dE/d ln V is 6.19 eV and dE/dP is −49.2 meV per GPa.", "The least direct gap changes by −121 meV when squeezed and by +126 meV when stretched, so its dE/d ln V is 6.16 eV and its dE/dP is −48.9 meV per GPa.", "The integral of the spin density's size, which is 0.29 μB per atom, changes by −0.07% when squeezed and by +0.09% when stretched, so d ln m/d ln V is 0.04. The net moment doesn't change.", "The remaining notes are on the crystal's structure and ground state.", "The crystal's relaxation began in space group R3 with 36 atoms in the primitive cell, and didn't keep that symmetry.", "The lowest calculated mixture of competing phases rests on the fitted energy of Ni, with which that metal's compounds are usually off by 0.1 eV for each of its atoms, and seldom by over 0.3. Alloys and other metal-rich compounds of Ni are left out in r²SCAN+U, and one of them might lower the mixture.", "The magnetic order is undecided, since the lowest states are too close to rank with confidence."]}, "run_times": {"this_property": ["r²SCAN+U relaxation in a fixed cell, 11 runs (36 atoms, 5×5×5 k-mesh, spin-polarised): from 6.1 min (4 steps) to 14 min (6 steps) on 16 vCPUs, summing to 1.7 h.", "r²SCAN+U single point with band energies, 3 runs (36 atoms, 5×5×5 k-mesh, bands at 50 k-points, spin-polarised): 1.9 to 2.6 min each on 16 vCPUs (AMD EPYC), summing to 6.7 min.", "Together these used 30 vCPU-hours."]}}